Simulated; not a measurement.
{"title": "On MgF₂(110), one Mg atom takes 1 NMe₃", "sort": "ligand addition", "process": "A model of a step in thermal atomic layer etching. Materials and reagents are varied systematically, so this pair needn't be a known or workable etch.", "surface": "MgF₂(110). The reacting atom is one of the top Mg atoms, chosen for its low coordination. It starts with 5 F as neighbours, of which no F is terminal.", "notation": "Each energy is that of its equation's right side less the left, so it's negative where energy is released. What isn't in square brackets is a gas. NMe₃ is trimethylamine.", "series": [{"series": "On fluorides and fluorinated surfaces, a metal atom takes 1 NMe₃", "what_changes": "the surface", "here": "MgF₂(110)"}, {"series": "On MgF₂(110), one Mg atom takes 1 of a neutral base", "what_changes": "the ligand", "here": "NMe₃"}, {"series": "On MgF₂(110), one Mg atom takes one NMe₃ after another", "what_changes": "their number", "here": 1}], "method": {"slab": "The slab was cut from the crystal, at r²SCAN+rVV10's lattice, as a stoichiometric and nonpolar one whose ending the learned potential PET-MAD chose. Both its sides were relaxed in r²SCAN+rVV10 before its lowest atoms were held. For this record DFT relaxed all but the 40 held atoms of the slab's 144 (Mg₄₈F₉₆), in a periodic cell of 13.02 by 13.78 Å at 62° (1.58 nm²) that is 30 Å high.", "dft": "Plane-wave PAW DFT in our DFT code, with a cutoff of 570 eV (around which the plane waves fade out), the Γ point alone, Gaussian smearing of 0.02 eV and a dipole correction. Each gas is one molecule in a box, at the same cutoff. Structures were converged on r²SCAN+rVV10's own forces, to 0.03 eV/Å unless a doubt says otherwise, by our optimiser, in which a learned potential only chooses the next point. Each energy is then a single point with a search for lower electronic states, magnetic ones included. The values in HSE06-D3(BJ), rev-vdW-DF2, RPBE and ωB97M-V are such single points on r²SCAN+rVV10's structures, and not those methods' own minima or saddles. RPBE has no dispersion term, so can put a state that dispersion binds, as it does a large adsorbed molecule, far too high.", "search": "Each changed surface was searched with the potential PET-MAD-S 1.6, learned from r²SCAN without spin, with D3(BJ) added, in 144 to 528 relaxations from random starts, short hot dynamics, ligands placed anew and hops of anions. Only forms in which every ligand is whole and bonded to the reacting atom, and no other metal atom has moved by over 1.6 Å, were counted. Those counts include a deeper search, from new starts and with more moves of anions, for the surface without its Mg atom and 2 F. The vacancy was also searched without the limit on moves. Molecules' shapes and spins were searched with the learned potential OrbMol-v2. DFT relaxed the lowest one or few of each, and its own lowest is given. A lower form may exist.", "crystal": "The bulk crystal is MgF₂ in the space group P4_2/mnm, relaxed in r²SCAN+rVV10, with a 5×5×7 mesh of k-points."}, "known_errors": ["This sort of step hasn't been checked against measurements on surfaces.", "A search with twice the effort and another seed led DFT to a form of one of the changed surfaces over 0.1 eV lower in 11 of 46 repeated cases (by up to 1.33 eV). Those repeats were made without any deeper search. On halides, slabs with 1.5 to 2.1 times the atoms changed 12 cases' energies by 0.076 eV on average (2.1% of their mean size), and by at most 0.22. VASP, on the same structures and where it found the same total moments, changed 26 cases' energies by 0.035 eV on average (1.3% of their mean size), and by at most 0.18. A finer k-mesh changed 24 cases' energies by 0.007 eV on average (0.2% of their mean size), and by at most 0.08.", "With two or more ligands on the atom, one search alone can miss a far lower form. ", "Molecules and crystals passed our check of the changes between like cases, against measured or tabulated enthalpies, which include the vibrations that these energies lack. r²SCAN+rVV10's mean errors, with their shares of the enthalpies' mean size, were 0.17 eV (5%) for 19 sublimations of halides, 0.10 eV (9%) for 13 gaseous dimers and adducts, 0.31 eV (33%) for 9 gas reactions that each exchange two to four F for Cl (half of it from InF₃ alone) and 0.33 eV (35%) for 4 reactions that form gaseous acetylacetonates. In the first two groups its values mostly lie above the enthalpies. On r²SCAN+rVV10's structures the four shares were 4, 8, 50 and 52% in HSE06-D3(BJ); 11, 10, 39 and 46% in rev-vdW-DF2; 43, 42, 41 and 53% in RPBE; 4, 5, 35 and 24% in ωB97M-V.", "Energies are electronic ones, extrapolated to no smearing, with no zero-point, thermal or entropy terms and no spin–orbit coupling. They hold for this slab and coverage, and the slab's size wasn't varied for this case.", "These are differences between minima. No barrier was calculated, nor any decomposition of the ligands, and each gas is the one written molecule, though some would condense or form larger ones."], "values": [{"quantity": "energy to take up the last ligand", "definition": "[the starting surface] + NMe₃ → [the surface with 1 NMe₃ on its Mg atom]", "eV": {"r²SCAN+rVV10": -1.42, "HSE06-D3(BJ)": -1.37, "rev-vdW-DF2": -1.21, "RPBE": -0.29, "ωB97M-V": -1.42}, "agreement": "The 4 methods with dispersion agree on the sign, and span 0.21 eV, or 15% of r²SCAN+rVV10's value. RPBE, without dispersion, has the same sign as r²SCAN+rVV10."}, {"quantity": "energy for the atom to leave with its ligands", "definition": "[the surface with 1 NMe₃ on its Mg atom] → [the surface without its Mg atom and 2 F] + MgF₂(NMe₃)", "eV": {"r²SCAN+rVV10": 6.25, "HSE06-D3(BJ)": 5.99, "rev-vdW-DF2": 5.4, "RPBE": 3.67, "ωB97M-V": 6.05}, "agreement": "The 4 methods with dispersion agree on the sign, and span 0.85 eV, or 14% of r²SCAN+rVV10's value. RPBE, without dispersion, has the same sign as r²SCAN+rVV10."}, {"quantity": "energy for the atom to leave as its plain halide", "definition": "[the starting surface] → [the surface without its Mg atom and 2 F] + MgF₂", "eV": {"r²SCAN+rVV10": 6.21, "HSE06-D3(BJ)": 5.95, "rev-vdW-DF2": 5.42, "RPBE": 4.37, "ωB97M-V": 5.95}, "agreement": "The 4 methods with dispersion agree on the sign, and span 0.79 eV, or 13% of r²SCAN+rVV10's value. RPBE, without dispersion, has the same sign as r²SCAN+rVV10."}, {"quantity": "energy of the whole removal from this site", "definition": "[the starting surface] + NMe₃ → [the surface without its Mg atom and 2 F] + MgF₂(NMe₃)", "eV": {"r²SCAN+rVV10": 4.83, "HSE06-D3(BJ)": 4.62, "rev-vdW-DF2": 4.19, "RPBE": 3.38, "ωB97M-V": 4.62}, "agreement": "The 4 methods with dispersion agree on the sign, and span 0.64 eV, or 13% of r²SCAN+rVV10's value. RPBE, without dispersion, has the same sign as r²SCAN+rVV10."}, {"quantity": "energy of the vacancy's healing", "definition": "[the surface without its Mg atom and 2 F] → [the surface without its Mg atom and 2 F, with its other metal atoms free to change sites]", "eV": {"HSE06-D3(BJ)": -0.99, "rev-vdW-DF2": -1.0, "RPBE": -0.99, "ωB97M-V": -1.03}}, {"quantity": "energy of the whole removal from the bulk crystal", "definition": "[one Mg atom's share of the bulk crystal] + NMe₃ → MgF₂(NMe₃)", "eV": {"r²SCAN+rVV10": 3.0, "HSE06-D3(BJ)": 2.91, "rev-vdW-DF2": 2.59, "RPBE": 2.05, "ωB97M-V": 2.85}, "agreement": "The 4 methods with dispersion agree on the sign, and span 0.41 eV, or 14% of r²SCAN+rVV10's value. RPBE, without dispersion, has the same sign as r²SCAN+rVV10."}], "notes": ["The energies of leaving and removal are to the vacancy at the atom's own site. Adding the energy of healing gives them once its neighbours have moved."], "states": {"about": "All of these are r²SCAN+rVV10's, unless a key names another method. An atom's number is its place in the cell, and a bonded neighbour is any atom within about 1.3 times the sum of the covalent radii. A slab's gap and edges are those of the whole thin slab at its k-points, surface states and underside included, so they aren't the material's own. Where a molecule has no bound empty level, its LUMO is a state of its box. The dipole is the whole cell's, and is positive where its positive end is on top. Numbers differ from state to state. Positions are those of the reacting atom, its ligands and their bonded neighbours, or of the atoms around a vacancy, with the vacuum along +z.", "each": [{"state": "the starting surface", "formula": "Mg₄₈F₉₆", "bonded_neighbours_Å": {"Mg47": "F111 1.91, F96 1.96, F128 1.96, F121 1.96, F118 1.96"}, "bonds_that_tie_it_to_the_surface_Å": {"Mg47": [1.91, 1.96, 1.96, 1.96, 1.96]}, "bader_charges_e": {"Mg47": 1.8}, "gap_eV": {"r²SCAN+rVV10": 6.8, "HSE06-D3(BJ)": 8.13}, "band_edges_from_the_vacuum_eV": {"r²SCAN+rVV10": {"highest_filled": -9.19, "lowest_empty": -2.39}, "HSE06-D3(BJ)": {"highest_filled": -10.33, "lowest_empty": -2.2}}, "dipole_e_Å": 0.01, "positions_Å": "Mg47 3.25 3.04 13.72; F96 2.03 4.55 13.90; F111 3.25 3.04 11.81; F118 4.48 1.52 13.90; F121 4.49 4.55 13.90; F128 2.03 1.52 13.91"}, {"state": "the surface with 1 NMe₃ on its Mg atom", "formula": "Mg₄₈C₃H₉NF₉₆", "bonded_neighbours_Å": {"Mg47": "F128 1.99, F96 1.99, F121 2.00, F118 2.00, F111 2.08, N145 2.27"}, "bonds_that_tie_it_to_the_surface_Å": {"Mg47": [1.99, 1.99, 2.0, 2.0, 2.08]}, "ligands'_bonds_to_metal_atoms_Å": ["NMe₃: N145–Mg47 2.27"], "rise_from_its_starting_place_Å": 0.27, "bader_charges_e": {"Mg47": 1.78, "N145": -1.12, "sum over the ligands": 0.04}, "gap_eV": {"r²SCAN+rVV10": 5.33, "HSE06-D3(BJ)": 6.25}, "band_edges_from_the_vacuum_eV": {"r²SCAN+rVV10": {"highest_filled": -7.15, "lowest_empty": -1.82}, "HSE06-D3(BJ)": {"highest_filled": -7.87, "lowest_empty": -1.63}}, "dipole_e_Å": 0.51, "positions_Å": "Mg47 3.22 3.04 13.99; F96 1.99 4.59 13.81; F111 3.27 3.04 11.91; F118 4.49 1.49 13.95; F121 4.49 4.58 13.95; F128 1.99 1.48 13.81; N145 3.12 3.03 16.25; C146 4.46 3.02 16.86; C147 2.40 1.84 16.74; C148 2.41 4.23 16.75; H149 5.01 2.14 16.55; H150 4.37 3.02 17.96; H151 5.02 3.90 16.55; H152 2.37 1.84 17.84; H153 1.38 1.83 16.36; H154 2.93 0.94 16.43; H155 2.96 5.13 16.43; H156 1.40 4.26 16.36; H157 2.38 4.23 17.84"}, {"state": "NMe₃", "formula": "C₃H₉N", "bader_charges_e": {"N1": -1.03}}, {"state": "the surface without its Mg atom and 2 F", "formula": "Mg₄₇F₉₄", "other_starts_relaxed_by_dft_lie_higher_by_eV": [0.09, 0.3], "bonded_neighbours_Å": {"F109": "Mg31 1.88, Mg29 1.89", "F94": "Mg47 1.87, Mg22 1.88", "F116": "Mg46 1.85, Mg34 1.88", "F125": "Mg20 1.86, Mg46 1.88", "Mg47": "F94 1.87, F131 1.89, F112 1.94, F97 2.03, F121 2.07", "Mg36": "F130 1.87, F131 1.88, F117 1.92, F119 2.04, F118 2.06", "Mg22": "F94 1.88, F127 1.89, F96 1.94, F126 1.98, F95 2.09", "Mg20": "F125 1.86, F133 1.90, F124 1.94, F126 1.99, F93 2.02"}, "gap_eV": {"r²SCAN+rVV10": 6.23, "HSE06-D3(BJ)": 7.53}, "dipole_e_Å": 0.28, "positions_Å": "Mg20 -0.02 1.34 13.72; Mg22 0.05 4.73 13.71; Mg36 6.48 4.38 13.76; Mg47 3.29 5.99 13.79; F94 1.91 4.73 13.98; F109 3.29 3.06 11.81; F116 4.62 1.34 13.96; F125 1.82 1.34 13.99"}, {"state": "MgF₂(NMe₃)", "formula": "MgC₃H₉NF₂", "bonded_neighbours_Å": {"Mg1": "F2 1.77, F3 1.77, N4 2.13"}, "bader_charges_e": {"Mg1": 1.76, "F2": -0.9, "F3": -0.9, "N4": -1.14}, "homo_lumo_gap_eV": {"r²SCAN+rVV10": 6.64, "HSE06-D3(BJ)": 7.28}, "positions_Å": "Mg1 7.44 9.28 8.67; F2 6.05 8.46 7.95; F3 8.13 10.54 9.72; N4 9.21 8.33 7.95; C5 8.92 7.20 7.05; C6 9.96 7.87 9.13; C7 9.99 9.36 7.25; H8 8.33 6.46 7.57; H9 9.85 6.75 6.69; H10 8.34 7.56 6.20; H11 10.12 8.71 9.80; H12 9.40 7.09 9.65; H13 10.93 7.45 8.83; H14 10.96 8.96 6.93; H15 10.15 10.20 7.93; H16 9.44 9.70 6.37"}, {"state": "MgF₂", "formula": "MgF₂", "bonded_neighbours_Å": {"Mg1": "F3 1.74, F2 1.74"}, "bader_charges_e": {"Mg1": 1.78, "F3": -0.89}}, {"state": "the surface without its Mg atom and 2 F, with its other metal atoms free to change sites", "formula": "Mg₄₇F₉₄", "bonded_neighbours_Å": {"Mg22": "F95 1.91, F110 1.92, F120 1.97, F117 1.98, F127 1.99", "F110": "Mg22 1.92, Mg29 1.98, Mg31 1.99", "F117": "Mg46 1.95, Mg22 1.98, Mg34 2.05", "F95": "Mg22 1.91, Mg47 1.91", "F127": "Mg46 1.99, Mg22 1.99, Mg20 2.01", "F120": "Mg22 1.97, Mg47 1.97, Mg36 1.98", "Mg20": "F94 1.87, F133 1.90, F126 1.96, F93 2.01, F127 2.01", "Mg24": "F97 1.87, F128 1.90, F100 1.96, F99 2.01, F98 2.01"}, "gap_eV": {"r²SCAN+rVV10": 6.66, "HSE06-D3(BJ)": 7.96}, "dipole_e_Å": 0.46}]}, "run_times": ["r²SCAN+rVV10 relaxation in our DFT code, with the learned potential PET-MAD choosing the steps, 6 runs (141 to 157 atoms): 34 to 161 s each on 16 vCPUs (AMD EPYC, Intel Xeon).", "r²SCAN+rVV10 single point in our DFT code, with a search for lower electronic states, 6 runs (141 to 157 atoms): 56 to 152 s each on 16 vCPUs (AMD EPYC).", "search for low forms with the learned potential PET-MAD and D3(BJ), 5 runs (141 to 157 atoms): 947 to 3,923 s each on 16 vCPUs (AMD EPYC, Intel Xeon).", "search for low forms with the learned potential PET-MAD and D3(BJ) (144 atoms): 3,133 s on 32 vCPUs (AMD EPYC).", "rev-vdW-DF2 single point in our DFT code, with a search for lower electronic states, 4 runs (141 to 157 atoms): 37 to 100 s each on 16 vCPUs (AMD EPYC, Intel Xeon).", "RPBE single point in our DFT code, with a search for lower electronic states, 4 runs (141 to 157 atoms): 31 to 97 s each on 16 vCPUs (AMD EPYC, Intel Xeon).", "HSE06-D3(BJ) single point in our DFT code, with a search for lower electronic states (144 atoms): 17 s on one H100.", "ωB97M-V single point in our DFT code, with a search for lower electronic states, 3 runs (141 to 144 atoms): 32 to 34 s each on one H200.", "HSE06-D3(BJ) single point in our DFT code, with a search for lower electronic states (157 atoms): 1,217 s on 16 vCPUs (Intel Xeon).", "ωB97M-V single point in our DFT code, with a search for lower electronic states (157 atoms): 2,918 s on 16 vCPUs (Intel Xeon).", "search for a molecule's low forms with the learned potential OrbMol-v2, 3 runs (3 to 16 atoms): 15 to 29 s each on 8 vCPUs (AMD EPYC, Intel Xeon).", "r²SCAN+rVV10 relaxation of a molecule in our DFT code, with the learned potential OrbMol-v2 choosing the steps, 3 runs (3 to 16 atoms): 17 to 58 s each on 16 vCPUs (AMD EPYC, Intel Xeon).", "r²SCAN+rVV10 single point of a molecule in our DFT code, with a search for lower electronic states, 3 runs (3 to 16 atoms): 31 to 99 s each on 8 vCPUs (AMD EPYC, AMD EPYC 9755).", "rev-vdW-DF2 single point of a molecule in our DFT code, with a search for lower electronic states, 3 runs (3 to 16 atoms): 17 to 63 s each on 8 vCPUs (AMD EPYC, AMD EPYC 9755).", "RPBE single point of a molecule in our DFT code, with a search for lower electronic states, 3 runs (3 to 16 atoms): 11 to 23 s each on 8 vCPUs (AMD EPYC).", "HSE06-D3(BJ) single point of a molecule in our DFT code, with a search for lower electronic states, 2 runs (3 to 13 atoms): 21 to 30 s each on 8 vCPUs (AMD EPYC).", "ωB97M-V single point of a molecule in our DFT code, with a search for lower electronic states, 2 runs (3 to 13 atoms): 62 to 89 s each on 8 vCPUs (AMD EPYC).", "HSE06-D3(BJ) single point in our DFT code, with a search for lower electronic states, 2 runs (141 atoms): 14 to 17 s each on one H200.", "HSE06-D3(BJ) single point of a molecule in our DFT code, with a search for lower electronic states (16 atoms): 58 s on 16 vCPUs (AMD EPYC).", "ωB97M-V single point of a molecule in our DFT code, with a search for lower electronic states (16 atoms): 104 s on 16 vCPUs (AMD EPYC).", "r²SCAN+rVV10 single point of the bulk crystal in our DFT code, with a search for lower electronic states (6 atoms): 4 s on 16 vCPUs (AMD EPYC).", "rev-vdW-DF2 single point of the bulk crystal in our DFT code, with a search for lower electronic states (6 atoms): 4 s on 16 vCPUs (AMD EPYC).", "RPBE single point of the bulk crystal in our DFT code, with a search for lower electronic states (6 atoms): 3 s on 16 vCPUs (AMD EPYC).", "HSE06-D3(BJ) single point of the bulk crystal in our DFT code, with a search for lower electronic states (6 atoms): 53 s on 16 vCPUs (AMD EPYC).", "ωB97M-V single point of the bulk crystal in our DFT code, with a search for lower electronic states (6 atoms): 18 s on one H200."]}